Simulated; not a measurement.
{"formula": "LuFe2", "space_group": "Fd-3m", "property": "magnetic ground state among collinear orders", "method": {"name": "r²SCAN", "program": "dft", "known_error": "On metals of V to Ni other than oxides and halides in our tests, it told rightly whether a magnet has a net moment or is an antiferromagnet in 82 of 96, made strong magnets' net moments 14% too large on average, and gave moments to 13 of 22 that have no magnetic order. Its competing phases and elements may have used one too. Put on one zero, their energies agreed within 0.13 meV per atom in nine of ten, but about one magnetic run in fifty ended in another state."}, "notes": ["The moments are spins alone, and a site's is that within a sphere whose radius is about 0.4 of its atom's shortest bond.", "Moments that are too large can reverse the polarisation's sign, as they do in iron.", "r²SCAN puts the magnetic metals Cr, Fe and Co too low in energy beside many of their compounds, so one that has been made can seem unstable, most of all where that element is among its competing phases.", "In our tests r²SCAN made most magnetic metals' net moments too large, a few by over half. A weak moment can be several times too large, and even a large one may not be real."], "caution": "Some of these results are doubtful; see the notes after them.", "values": {"magnetic_order": "ferromagnetic", "kind_of_order_is_decided_in_this_method": true, "net_moment_μB_per_formula_unit": 3.72, "magnetisation_T": 0.92, "site_moments_μB": {"Lu": -0.47, "Fe": 2.51}, "spin_polarisation_at_fermi_level_percent": -74, "list_of_orders": [{"order": "parallel spins", "energy_meV_per_magnetic_atom": 0}, {"order": "spins opposed in 1/4 of the Fe–Fe pairs at 2.55 Å and half at 4.42 Å", "energy_meV_per_magnetic_atom": 113}, {"order": "spins opposed in 1/3 of the Fe–Fe pairs at 2.55 Å and 2/3 at 4.42 Å", "energy_meV_per_magnetic_atom": 148}, {"order": "spins opposed in 2/3 of the Fe–Fe pairs at 2.55 Å and 1/3 at 4.42 Å", "energy_meV_per_magnetic_atom": 295}]}, "measured": ["The measured net moment is 2.9 μB per formula unit (quoted by Haldar et al., arXiv:0810.5017, 2008).", "The measured ordered moment of its Fe atoms is 1.7 μB, by neutron diffraction (quoted by Shiotani et al., arXiv:2408.12166, 2024).", "A measured moment includes the orbital part, which a calculation without spin–orbit coupling leaves out.", "An ordered moment that is measured by neutrons includes the orbital part, and in an antiferromagnet is lowered by zero-point fluctuations of the spins, while a calculated one is the spin within a sphere.", "Measured: net moment 0.967 μB/atom.", "Measured: ordered moment 1.7 μB (C15 cubic Laves, for Fe, neutron diffraction).", "Measured: ordered moment 1.69 μB (polycrystal, for Fe, 4.2 K, 57Fe spin-echo NMR).", "Measured: saturation moment per atom 0.95 μB (lower end of the range 2.85-3.00 quoted from two earlier measurements).", "Measured: saturation moment per atom 0.99 μB (C15).", "Measured: saturation moment per atom 0.99 μB (4.2 K, saturation magnetization)."], "structure": {"origin_choice": 2, "cell": {"a": 7.214}, "sites": [["Lu", "8a", 0.125, 0.125, 0.125], ["Fe", "16d", 0.5, 0.5, 0.5]], "relaxed_in": "r²SCAN", "starting_structure": "a calculated one from the Materials Project"}, "ground_state": {"method": "r²SCAN", "program": "dft", "energy_above_hull_meV_per_atom": 5}, "notes_on_the_results": {"notes": ["By their coarse meshes of k-points, the list's energies can be several meV off.", "The polarisation is averaged over about 0.1 eV, and is negative since it favours the minority spin.", "The opposed moments on Lu are too small to count in the order's name, and over 0.5 μB they would make it ferrimagnetic.", "This is the lowest state found from seven collinear starts. The list's distances and energies, per Fe, are from rougher runs with fewer k-points, on the structure relaxed from parallel spins. With the two compared states relaxed and with the full k-points, the best other state lies 82 meV per Fe higher. The list leaves out further states, from +310 up."]}}